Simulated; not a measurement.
{"material": "amorphous Si₆₀Na₃₃B₇ oxide", "nominal_atomic_percent": {"B": 2.83, "Na": 13.36, "O": 59.51, "Si": 24.29}, "how_its_cells_were_made": "The learned potential PET-MAD-S 1.6 cooled 6 melts of about 99 atoms (starting temperature 3900 to 4300 K) at 110 to 120 K/ps, with its pressure corrected to DFT's, to 45% of their starting temperature, and then to 300 K in a few ps. VASP, in r²SCAN+rVV10 without spin, then relaxed each glass's atoms and volume at 0 K. Springs kept the hot anions from pairing. So fast a quench leaves more disorder than a real glass has, and the composition may really crystallise or unmix.", "caution": "Some of these results are doubtful; see the notes after them.", "cell": "Number 1 of 6. One cell's values scatter about the glass's.", "atoms_in_the_cell": {"B": 3, "Na": 13, "O": 59, "Si": 24}, "structure": {"method": "A learned potential's quench, last relaxed in r²SCAN+rVV10 by our DFT code.", "cubic_cell_side_angstrom": 10.995, "positions_angstrom": {"B": [[1.47, 3.16, 0.83], [3.1, 8.71, 9.87], [2.04, 8.26, 5.1]], "Na": [[7.96, 8.97, 0.3], [6.18, 7.68, 8.11], [3.01, 6.53, 1.51], [0.9, 6.85, 7.87], [5.68, 7.15, 4.04], [0.47, 8.99, 0.33], [5.4, 9.56, 2.45], [10.91, 4.16, 5.9], [9.3, 1.51, 5.49], [1.45, 0.65, 9.71], [7.92, 5.02, 7.06], [0.23, 5.15, 2.47], [10.25, 0.79, 0.68]], "O": [[9.03, 4.64, 10.64], [4.78, 2.85, 4.27], [9.82, 2.29, 9.67], [7.05, 10.21, 6.07], [4.96, 0.75, 5.85], [6.6, 7.59, 10.27], [0.35, 4.53, 9.45], [2.13, 7.94, 9.92], [4.52, 5.95, 10.62], [7.91, 2.83, 1.19], [8.96, 0.71, 2.59], [7.66, 9.4, 2.52], [8.1, 2.87, 3.82], [0.92, 7.41, 1.92], [2.04, 8.72, 6.44], [6.36, 1.23, 2.57], [8.96, 3.12, 7.24], [10.33, 9.45, 2.46], [4.87, 3.23, 6.8], [5.11, 3.44, 9.7], [4.96, 9.61, 7.32], [0.17, 2.31, 4.69], [1.09, 8.77, 4.3], [5.19, 5.52, 8.1], [2.91, 7.3, 4.71], [8.75, 4.97, 2.29], [0.37, 9.94, 8.17], [4.04, 9.59, 9.74], [1.91, 2.65, 10.41], [10.96, 3.2, 0.79], [8.11, 7.77, 5.44], [6.38, 4.74, 3.27], [6.05, 5.53, 5.74], [3.38, 5.2, 6.1], [7.28, 2.01, 9.04], [4.99, 9.3, 4.61], [10.2, 6.41, 6.5], [8.64, 5.26, 4.84], [1.92, 4.61, 0.62], [1.96, 0.55, 3.58], [9.25, 0.59, 7.87], [1.27, 5.2, 4.43], [5.27, 7.35, 1.68], [4.8, 3.26, 1.77], [9.19, 10.12, 4.73], [5.72, 1.37, 0.1], [1.46, 0.04, 0.9], [3.8, 5.2, 3.45], [2.69, 10.84, 7.9], [2.92, 4.79, 9.0], [2.69, 2.08, 5.66], [1.99, 2.48, 1.9], [3.9, 0.67, 1.84], [9.04, 9.14, 7.37], [9.58, 9.96, 10.02], [0.96, 0.16, 5.93], [4.89, 0.93, 8.74], [10.07, 7.19, 3.82], [6.73, 5.28, 0.6]], "Si": [[4.9, 4.04, 3.2], [5.85, 6.69, 0.36], [1.4, 1.37, 4.87], [7.84, 1.88, 2.53], [5.78, 1.98, 9.61], [1.85, 4.22, 10.03], [4.5, 4.9, 9.42], [9.38, 6.71, 5.2], [5.44, 10.19, 5.79], [1.49, 10.15, 7.01], [4.9, 4.88, 6.58], [2.25, 0.87, 2.01], [4.29, 2.2, 5.67], [9.74, 10.14, 8.45], [8.03, 4.46, 0.91], [4.21, 10.55, 8.36], [5.13, 1.68, 1.58], [10.28, 3.67, 10.37], [0.18, 8.16, 3.08], [8.94, 10.08, 3.08], [8.78, 2.07, 8.39], [7.93, 4.49, 3.64], [8.36, 9.31, 5.89], [2.73, 5.66, 4.66]]}}, "density": {"method": "The volume that VASP's r²SCAN+rVV10 gave after the learned potential's quench.", "known_error": "It was 4% from the measured density (root mean square) in 45 oxide glasses and dense films.", "g_per_cm3": 2.44}, "thermal_conductivity": {"method": "Calculated by the harmonic theory of Allen and Feldman, in r²SCAN+rVV10 without spin, by our plane-wave PAW DFT code. That relaxed the cell's atoms again at its volume, to 0.003 eV/Å, and found its force constants by perturbation theory, at 500 eV and Γ. They were interpolated to 4×4×4 wavevectors, with the long-ranged forces of the Born charges. A mode's diffusivity sums its couplings to the others by the heat flux, and we gave that sum's delta function a Gaussian's standard deviation of 1.3 meV, which is four spacings of the lower half of the modes. The modes have Bose–Einstein statistics, and the structure is frozen at every temperature. Anharmonicity, the long free paths of sound waves, any electrons' heat and a film's interfaces are left out.", "known_error": "It usually reads low, and it failed its check on films. For about 55 bulk oxide glasses at room temperature, it gave a median 0.8 of the measured value, and 0.65 to 1.1 for eight in ten. About a quarter of those were measured as diffusivities, which we multiplied by our own heat capacities. For 19 oxide and nitride films the median was 0.8 too, but that range was 0.5 to 1.6, and it predicted the changes between one laboratory's films no better than assuming none. In–Zn and In–Ga–Zn oxides read 0.45 to 0.75, and no oxide of Hf or Zr could be checked. Other temperatures are nearly unchecked, and the cold values can be much lower still, as Si₃N₄'s was at 100 K.", "cautions": ["Some of these results are doubtful; see the notes after them."], "at_300_k_w_per_m_k": 0.786, "along_x_y_and_z_at_300_k_w_per_m_k": [0.92, 0.683, 0.754], "by_temperature_w_per_m_k": {"100 K": 0.431, "150 K": 0.572, "200 K": 0.667, "250 K": 0.735, "300 K": 0.786, "400 K": 0.856, "500 K": 0.901, "600 K": 0.93}, "notes_on_the_results": {"cautions": ["In this cell, some interpolated modes away from Γ are imaginary, and are left out."]}}, "dielectric_response": {"method": "Perturbation theory in r²SCAN+rVV10 by our DFT code, on a shifted 2×2×2 mesh, with the ions' part from the harmonic modes at Γ. One soft mode can dominate that part in a cell.", "known_error": "These weren't themselves checked against measurements. In 356 oxide cells both constants were a median 2% above those of a method in VASP, whose static constant erred by about 25% against measured oxides. That one was 1.6 to 1.8 times too high for five of nine films with much La or Zr, and only 0.4 to 0.6 of the four highest measured constants, those of Nb₂O₅, SrTa₂O₆, LaLuO₃ and a bismuth borate.", "electronic_dielectric_constant": 2.29, "static_dielectric_constant": 6.1, "mean_born_charges_e": {"B": 1.99, "Na": 1.09, "O": -1.59, "Si": 3.08}}, "notes_on_the_results": {"caution": ["In this cell, as last relaxed in r²SCAN+rVV10 by our DFT code, boron has only two neighbours within 2 Å at 1 of 3 sites. The learned potential's fast quench often leaves such atoms, which a real glass needn't have. In r²SCAN+rVV10, cells with them typically have a harmonic mode at 1,800 to 2,100 cm⁻¹, which cells without them lack."]}, "run_times": ["r²SCAN+rVV10 relaxation, perturbation theory with a field and Allen–Feldman sums in our DFT code (99 atoms): 390 s on 16 vCPUs (AMD EPYC)."]}